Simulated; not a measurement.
{"property": "how strain changes a point defect's energies", "host": "WC-type TaN", "formula": "TaN", "defect": "Be on a site of Ta", "symbol": "Be_Ta", "method": "Plane-wave PAW DFT, in a supercell of 96 sites with 5×5×4 k-points, Methfessel–Paxton smearing of 0.2 eV and the defect's own symmetry, at 0 K and without vibrations, dispersion or spin–orbit coupling. It started on that site and was rattled and relaxed, and no other site was searched. PBEsol relaxed the atoms to 0.005 eV/Å without strain, and to 0.01 at each strain of the series. r²SCAN and RPBE each moved the atoms again, without strain. Each method has its own lattice and elastic constants, and its cutoff's middle is 510 eV in PBEsol, 570 eV in r²SCAN and 510 eV in RPBE. Each relaxed cell was searched for lower electronic states of that symmetry. A strained one starts from the unstrained structure and magnetic order, so another form may come lower under strain. Dipoles come from the stress less the perfect supercell's, averaged over the defect's own symmetry.", "known_error": "On about 4×4×4 k-points the main method (PBEsol, or RPBE in Fe, Co and Ni) missed 63 measured volumes of solutes and vacancies in elemental metals by just over 25% of their mean size on average, with every clear sign right, which narrowly fails a mark that was set beforehand. It was worst in iron and for both vacancies that were checked, whose contractions came out about twice the measured ones. No compound was checked. The series' departures from straight lines depend on the k-mesh, and are unsure.", "definitions": "Strain and stress are positive in tension. The conventional cell's a lies along x and its b in the plane of x and y, and tensors are listed as xx, yy, zz, yz, xz and xy. The elastic dipole is minus the formation energy's slope in the strain, with the atoms' chemical potentials fixed. The relaxation volume is that energy's slope in the pressure, where 1 Å³ is 6.24 meV/GPa. It's the crystal's change of volume at a fixed number of sites. An atom's listed neighbours are only its nearest, and may leave out bonds that are over about a tenth longer. Under biaxial strain the crystal is a film on the named plane with a free face, and under uniaxial stress a bar along the named direction with free sides, both by linear elasticity.", "notes": ["In this host the slopes under biaxial strain or uniaxial stress may depend on the k-mesh. In three of eight repeats on a finer k-mesh in non-cubic metals, a single defect's slope under biaxial strain or uniaxial stress moved by 12 to 17%, while its volume held."], "host_crystal": {"space_group": "P-6m2", "a_b_c_Å": {"PBEsol": [2.924, 2.924, 2.871], "r²SCAN": [2.936, 2.936, 2.885], "RPBE": [2.964, 2.964, 2.913]}, "volume_per_atom_Å3": {"PBEsol": 10.63, "r²SCAN": 10.77, "RPBE": 11.08}, "bulk_modulus_GPa": {"PBEsol": 359, "r²SCAN": 356, "RPBE": 319}, "elastic_constants_in_PBEsol_GPa": {"C11": 666, "C12": 216, "C13": 156, "C33": 852, "C44": 254, "C66": 225}}, "structure_in_PBEsol": {"point_group_within_0.04_Å": "3m", "in_words": "One Be has 3 N at 1.86 Å, and lies 0.57 Å from a site of Ta, which in the perfect crystal has 6 neighbours at a mean 2.22 Å.", "nearest_atoms_Å": ["Be 0.00 0.00 0.00", "N 1.42 -0.82 0.88", "N -1.42 -0.82 0.88", "N 0.00 1.64 0.88"]}, "change_in_the_cell's_moment_μB": {"PBEsol": 0.0, "r²SCAN": 2.2, "RPBE": 0.0}, "guest's_moment_μB": {"PBEsol": 0.0, "r²SCAN": 0.1, "RPBE": 0.0}, "Bader_charges_and_volumes_in_PBEsol": "Be +1.57 e and 2.8 Å³; the perfect host's N -1.57 e and 9.6 Å³; the perfect host's Ta +1.57 e and 11.6 Å³", "elastic_dipole_eV": {"PBEsol": [-7.1, -7.1, -5.8, 0.0, 0.0, 0.0], "r²SCAN": [-6.4, -6.4, -5.9, 0.0, 0.0, 0.0], "RPBE": [-6.5, -6.5, -4.0, 0.0, 0.0, 0.0]}, "relaxation_volume_Å3": {"PBEsol": -3.0, "r²SCAN": -2.8, "RPBE": -2.9}, "slopes_of_the_formation_energy": {"meV_per_%_of_biaxial_strain": {"(0 0 1)": {"PBEsol": 121, "r²SCAN": 108, "RPBE": 116}}, "meV_per_%_of_strain_under_uniaxial_stress": {"[1 0 0]": {"PBEsol": 43, "r²SCAN": 38, "RPBE": 41}}}, "agreement_of_the_methods": "Each of the defect's volumes and slopes has 3 methods. Of the 3 that aren't close to zero, they agree on every sign, and their range is a median 10% of the largest size.", "series_in_PBEsol": {"hydrostatic_pressure": {"volume_change_%": [-1.5, 0.0, 1.5], "pressure_GPa": [5.57, 0.0, -5.19], "defect": {"change_in_formation_energy_meV": [-110, 0, 92], "mean_distance_from_Be_to_its_3_nearest_N_Å": [1.856, 1.861, 1.866]}}, "biaxial_strain_on_(0 0 1)": {"strain_%": [-2.0, -1.0, 0.0, 1.0, 2.0], "stress_GPa": [-17.87, -8.59, 0.0, 7.93, 15.24], "volume_change_per_unit_strain": 1.63, "defect": {"change_in_formation_energy_meV": [-322, -141, 0, 100, 162], "mean_distance_from_Be_to_its_3_nearest_N_Å": [1.82, 1.84, 1.861, 1.884, 1.909]}}, "uniaxial_stress_along_[1 0 0]": {"strain_%": [-1.0, 0.0, 1.0], "stress_GPa": [-6.01, 0.0, 5.63], "volume_change_per_unit_strain": 0.58, "defect": {"change_in_formation_energy_meV": [-44, 0, 41], "mean_distance_from_Be_to_its_3_nearest_N_Å": [1.853, 1.861, 1.869]}}}, "run_times": ["PBEsol relaxation, in the DFT code (96 atoms): 63 s on 32 vCPUs (AMD EPYC).", "PBEsol relaxation and search for lower states of the perfect supercell, in the DFT code (96 atoms): 102 s on 32 vCPUs (AMD EPYC).", "PBEsol relaxation and search for lower states, in the DFT code (96 atoms): 551 s on 32 vCPUs (Intel Xeon).", "PBEsol relaxations and searches for lower states under strain of the perfect supercell, in the DFT code, 3 runs (96 atoms): 244 to 500 s each on 32 vCPUs (AMD EPYC).", "PBEsol relaxations and searches for lower states under strain, in the DFT code, 3 runs (96 atoms): 1,731 to 2,673 s each on 32 vCPUs (AMD EPYC, Intel Xeon).", "r²SCAN relaxation and search for lower states of the perfect supercell, in the DFT code (96 atoms): 177 s on 32 vCPUs (AMD EPYC).", "r²SCAN relaxation and search for lower states, in the DFT code (96 atoms): 2,532 s on 32 vCPUs (Intel Xeon).", "RPBE relaxation and search for lower states of the perfect supercell, in the DFT code (96 atoms): 99 s on 32 vCPUs (AMD EPYC).", "RPBE relaxation and search for lower states, in the DFT code (96 atoms): 511 s on 32 vCPUs (AMD EPYC)."]}